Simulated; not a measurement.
{"formula": "LaYS3", "space_group": "P2_1/m", "property": "surface energy and band edges", "of": {"face": "(1 0 0)", "termination": "S, with Y (out of YS) at 0.30 Å, S (out of YS) at 1.04 Å and LaS at 1.60 Å beneath it as cut"}, "method": {"name": "r²SCAN on a slab, with HSE06 for the band edges that are marked so", "program": "dft", "known_error": "In our tests on ten faces, ionisation energies were on average 0.4 eV off in HSE06 and 0.8 in r²SCAN, and up to 1.1 and 1.7 too low (MgO), and seven faces' affinities 0.3 and 0.4 eV off on average, and up to 0.9 and 1.2; the surface energy is untested."}, "notes": ["The band edges are the crystal's own, and leave out the face's states in the gap.", "The cut isn't flat, but goes round some atoms.", "The cut breaks 9.1 La–S (3.07 to 3.10 Å) and 4.6 Y–S (2.68 to 2.93 Å) bonds per nm², for the two new faces together.", "The slab is bare and stoichiometric. A learned potential (PET-OMat) chose its cut and starting positions, from which r²SCAN relaxed it, with its middle held. A reconstruction may have been missed.", "The remaining notes are on the crystal's structure and ground state.", "The gap in r²SCAN is typically 20 to 30% too narrow, by our tests."], "values": {"surface_energy_J_per_m2": 0.74, "ionisation_energy_eV": 5.48, "electron_affinity_eV": 4.37, "ionisation_energy_hse06_eV": 5.81, "electron_affinity_hse06_eV": 4.27, "gap_at_face_eV": 0.7, "filled_surface_states_above_valence_top_eV": 0.4, "tensile_surface_stress_averaged_over_directions_N_per_m": 0.3, "outer_atoms_move_out_from_slab_middle_A": {"S": -0.27}}, "structure": {"cell": {"a": 11.136, "b": 4.028, "c": 21.773, "beta": 101.27}, "sites": [["La", "2e", 0.0912, 0.25, 0.364], ["La", "2e", 0.1998, 0.25, 0.0369], ["La", "2e", 0.309, 0.25, 0.2332], ["La", "2e", 0.698, 0.25, 0.2668], ["Y", "2e", 0.03, 0.25, 0.8502], ["Y", "2e", 0.1799, 0.25, 0.5462], ["Y", "2e", 0.4469, 0.25, 0.9165], ["Y", "2e", 0.523, 0.25, 0.5876], ["S", "2e", 0.0372, 0.25, 0.2297], ["S", "2e", 0.1249, 0.25, 0.663], ["S", "2e", 0.255, 0.25, 0.8233], ["S", "2e", 0.3636, 0.25, 0.4644], ["S", "2e", 0.453, 0.25, 0.134], ["S", "2e", 0.4935, 0.25, 0.7202], ["S", "2e", 0.6438, 0.25, 0.0137], ["S", "2e", 0.6575, 0.25, 0.4016], ["S", "2e", 0.7484, 0.25, 0.6732], ["S", "2e", 0.795, 0.25, 0.8649], ["S", "2e", 0.914, 0.25, 0.5363], ["S", "2e", 0.9423, 0.25, 0.0565]], "relaxed_in": "r²SCAN", "starting_structure": "a calculated one from the Materials Project", "slab": {"atoms": 80, "thickness_A": 21.8, "surface_cell": {"a": 4.03, "b": 21.77, "gamma": 90.0}}}, "ground_state": {"method": "r²SCAN", "program": "dft", "energy_above_hull_meV_per_atom": 0, "magnetic_order": "none"}, "run_times": {"this_property": ["The learned potential PET-OMat, first guess at the structure, which DFT may not use (40 atoms): 7 s on 4 vCPUs (AMD EPYC).", "The learned potential PET-OMat, screening and relaxations of candidate slabs, 4 runs (at most 128 atoms): from 88 s (1 face) to 12 min (14 faces) on 16 vCPUs, summing to 18 min.", "r²SCAN single point, 11 runs: from 6 s (40 atoms, 15 k-points) to 68 s (80 atoms, 14 k-points, cell with vacuum) on 16 vCPUs (AMD EPYC), summing to 6.1 min.", "r²SCAN single point, 3 runs (40 atoms, cell with vacuum): from 26 s to 32 s (both of those: 4 k-points) on 4 vCPUs (AMD EPYC), summing to 87 s.", "r²SCAN relaxation in a fixed cell, 6 runs (cell with vacuum): from 21 s (40 atoms, 4 k-points, 5 steps) to 1.8 min (80 atoms, 12 k-points, 6 steps) on 16 vCPUs (AMD EPYC), summing to 5.8 min.", "r²SCAN single point with band energies, 4 runs: from 12 s (40 atoms, 21 k-points, bands at 1 k-point) to 2.5 min (80 atoms, 10 k-points, bands at 21 k-points, cell with vacuum) on 16 vCPUs (AMD EPYC), summing to 6.2 min.", "r²SCAN single point with band energies (40 atoms, 10 k-points, bands at 1 k-point): 25 s on 4 vCPUs (AMD EPYC).", "HSE06 single point (40 atoms, 6 k-points): 30 s on 32 vCPUs (AMD EPYC).", "HSE06 single point, 3 runs (40 atoms, cell with vacuum): from 89 s to 1.7 min (both of those: 4 k-points) on 16 vCPUs (AMD EPYC), summing to 4.8 min.", "Together these used 11 vCPU-hours.", "These runs were for 3 cuts of its faces together."]}}